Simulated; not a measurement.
{"formula": "BaPdPt2Si2", "space_group": "P-3m1", "property": "relaxed structure and formation energy", "method": {"name": "r²SCAN", "program": "our DFT code", "known_error": "On alloys and other crystals with few anions or none in our tests, it missed measured formation enthalpies by 0.05 eV per atom and volumes by 1.5% on average. Its competing phases and elements may have used any of our builds. Put on one zero, their energies agreed within 0.13 meV per atom in nine of ten, but about one magnetic run in fifty ended in another state."}, "notes": ["A learned potential took the relaxation's first steps, and DFT finished it. No distortion of lower symmetry was looked for, except any that an order of spins or orbitals brings, so the crystal may be unstable against one.", "The values with spin–orbit coupling rest on a further run, with no atom moved. All the others leave it out. In our tests on six compounds, our DFT code and VASP differed by 0.01 eV per atom on average in the coupling's effect on the formation energy.", "The hull is built from a list of measured and predicted phases of these elements, in the same method. Most of those were relaxed by a learned potential and then loosely by DFT, which in a few left the potential's cell as it was.", "In our tests the cohesive energies of 22 transition metals missed by 0.4 eV per atom on average, and a compound carries its elements' errors in proportion.", "The states at the Fermi level are averaged over about 0.1 eV.", "The formation energy is relative to bcc Ba, fcc Pd (ferromagnetic in r²SCAN, unlike the real metal; the moments lower that metal by about 10 meV per Pd atom), fcc Pt and diamond Si.", "Our list of phases has no other structure of this formula, so none was compared."], "structure": {"cell": {"a": 4.211, "c": 7.69}, "sites": [["Ba", "1a", 0, 0, 0], ["Pd", "1b", 0, 0, 0.5], ["Pt", "2d", "1/3", "2/3", 0.3244], ["Si", "2d", "1/3", "2/3", 0.6606]], "relaxed_in": "r²SCAN", "before_relaxation": {"source": "a calculated one from the Alexandria database", "space_group": "P-3m1", "cell": {"a": 4.251, "c": 7.689}, "sites": [["Ba", "1a", 0, 0, 0], ["Pd", "1b", 0, 0, 0.5], ["Pt", "2d", "1/3", "2/3", 0.3232], ["Si", "2d", "1/3", "2/3", 0.6617]]}}, "values": {"formation_energy_eV_per_atom": -0.868, "energy_above_hull_meV_per_atom": 71, "cohesive_energy_eV_per_atom": 5.34, "band_gap_eV": 0.0, "states_at_fermi_level_per_eV_per_atom": 0.46, "unenhanced_sommerfeld_coefficient_mJ_per_K2_per_mol_of_atoms": 1.08, "density_g_per_cm3": 9.7, "volume_Å3_per_atom": 19.68, "magnetic_order": "none", "formation_energy_with_spin_orbit_eV_per_atom": -0.851, "band_gap_with_spin_orbit_eV": 0.0, "states_at_fermi_level_with_spin_orbit_per_eV_per_atom": 0.49, "dimensions_of_bonding": 3, "is_polar": false, "nearest_neighbours_Å": {"Pt–Si": 2.43, "Pd–Si": 2.73, "Ba–Pt": 3.48}, "neighbours": {"Ba": "6 Pt at 3.48 Å, 6 Si at 3.57 Å, 2 Pd at 3.84 Å and 6 Ba at 4.21 Å", "Pd": "6 Si at 2.73 Å and 6 Pt at 2.78 Å", "Pt": "4 Si (3 at 2.43 and 1 at 2.59 Å), 3 Pd at 2.78 Å and 3 Ba at 3.48 Å", "Si": "4 Pt (3 at 2.43 and 1 at 2.59 Å), 3 Pd at 2.73 Å, 3 Si at 3.47 Å and 3 Ba at 3.57 Å"}, "shortest_distances_of_other_pairs_Å": {"Pt–Pt": 3.63}, "lowest_mixture_of_other_formulas": [{"formula": "BaPt2Si2", "space_group": "C2/c", "share_of_atoms": 0.556, "formation_energy_eV_per_atom": -1.036, "structure_is_by_analogy": true}, {"formula": "Pd2Si", "space_group": "P-62m", "share_of_atoms": 0.25, "formation_energy_eV_per_atom": -0.683, "structure_is_from": "the Materials Project"}, {"formula": "Ba2Pt4Si", "space_group": "I-4m2", "share_of_atoms": 0.194, "formation_energy_eV_per_atom": -0.989, "structure_is_from": "our own calculations"}], "energy_above_that_mixture_meV_per_atom": 71}, "notes_on_the_results": {"notes": ["No lower state came from starting with parallel spins."]}, "run_times": {"relaxation_and_ground_state": ["The learned potential PET-MAD, first guess at the structure, which DFT may not use (6 atoms): 13 s on 4 vCPUs (AMD EPYC).", "Our DFT code, r²SCAN single point, 5 runs (6 atoms): from 7 s (375 k-points, light settings) to 14 s (375 k-points, spin-polarised, light settings) on 4 vCPUs (AMD EPYC), summing to 53 s.", "Our DFT code, r²SCAN relaxation (6 atoms, 375 k-points, 5 steps): 15 s on 4 vCPUs (AMD EPYC).", "Our DFT code, r²SCAN relaxation (6 atoms, 972 k-points, 5 steps): 14 s on 16 vCPUs (AMD EPYC).", "Our DFT code, r²SCAN single point with band energies (6 atoms, 450 k-points, bands at 238 k-points): 23 s on 4 vCPUs (AMD EPYC).", "Our DFT code, r²SCAN single point with density of states (6 atoms, 196 k-points, 1,568-point k-mesh for the density of states): 12 s on 4 vCPUs (AMD EPYC).", "Our DFT code, r²SCAN+SOC single point with density of states (6 atoms, 196 k-points, 1,568-point k-mesh for the density of states): 19 s on 16 vCPUs (Intel Xeon).", "Together these used 17 vCPU-minutes."]}}